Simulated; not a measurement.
{"formula": "MgIn", "space_group": "R-3m", "property": "orbital make-up of the electronic states", "method": {"name": "r²SCAN, with Löwdin's projections of the states", "program": "our DFT code", "known_error": "In our tests on 61 crystals, our DFT code and VASP agreed within 0.05 eV on a centre and 1 point on a share nine times in ten, but another choice of orbitals often changes a share by 10 to 60% of itself, and typically moves a centre by 0.1 eV, or by 0.3 for an early metal's d and 0.7 for a metal's p."}, "notes": ["Our DFT code projects the states on free atoms' orbitals, made orthogonal by Löwdin's method, and our own script averages over energy, so counts and shares are approximate.", "A shell's centre is the mean energy of the middle 80% of its filled states, over all its element's atoms, and its marks are the means around their 10% and 90% points. Its count includes its share of the bonds, so a formally empty shell has one too.", "Energies are from the Fermi level, and states are counted down to −17 eV. A shell may have gaps between its marks, so its centre is a mean and needn't be a level. Weight in a distant band can pull a mark far out, and the centre too.", "Densities of states are of both spins, and are converged to about 5%, except beside narrow peaks and in dips. Those at the Fermi level are averaged over about 0.1 eV, so beside a steep edge they take in its tail.", "The rest of the states lies in shells that aren't named, such as most elements' outer s, or in no orbital, as between the atoms. Most metals' empty p shells aren't projected on, so their neighbours' counts and shares take in part of that weight.", "These states are calculated without spin–orbit coupling, which would split In 5p."], "caution": "The crystal's structure or ground state is in some doubt; see the notes after the results.", "structure": {"cell": {"a": 3.361, "c": 14.291}, "sites": [["Mg", "3a", 0, 0, 0], ["In", "3b", 0, 0, 0.5]], "relaxed_in": "r²SCAN", "starting_structure": "a calculated one from the Materials Project"}, "values": {"filled_shells": {"In 5s": {"electrons_per_atom": 1.5, "centre_eV": -5.15, "lower_mark_eV": -8.3, "upper_mark_eV": -1.4}, "In 5p": {"electrons_per_atom": 2.7, "centre_eV": -2.87, "lower_mark_eV": -6.7, "upper_mark_eV": -0.6}}, "states_at_the_fermi_level_per_eV_per_atom": 0.35, "mean_states_per_eV_per_atom_in_ranges_from_the_fermi_level": {"−1.5 to 0 eV": 0.39, "−0.3 to 0 eV": 0.35, "0 to 0.3 eV": 0.37, "0 to 1.5 eV": 0.35}, "shares_at_the_fermi_level_percent": {"In 5p": 62, "In 5s": 15, "the rest": 23}, "states_at_the_fermi_level_per_eV_per_atom_of_its_element": {"In 5s": 0.1, "In 5p": 0.44}}, "ground_state": {"method": "r²SCAN", "program": "our DFT code", "energy_above_hull_meV_per_atom": 20, "magnetic_order": "none"}, "notes_on_the_results": {"notes": ["Within 1.5 eV of the Fermi level the density of states, per eV and atom and averaged over about 0.1 eV, is highest (0.44) at −1.30 eV. Within 1.5 eV of the Fermi level it is lowest (0.30) at +0.80 eV.", "The remaining notes are on the crystal's structure and ground state.", "The crystal's relaxation began in space group C2/m with 2 atoms in the primitive cell, and ended within 0.03 Å of the higher symmetry of space group R-3m.", "The crystal lies 20 meV per atom above another structure of this formula, a measured one (COD 1538230) in space group P4/mmm."]}, "run_times": {"this_property": ["Our DFT code, r²SCAN single point with density of states (2 atoms, 13×13×13 k-mesh, 24×24×24 k-mesh for the density of states): 15 s on 16 vCPUs (AMD EPYC)."]}}